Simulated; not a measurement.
{"formula": "Y3IrI3", "space_group": "P2_1/m", "property": "Bader charges", "method": {"name": "r²SCAN+rVV10, with Bader's analysis of the density", "program": "our DFT code", "known_error": "In our tests on over 100 crystals, our DFT code's and VASP's mean charges of an element differed by 0.01 e in the median, and by about 0.3 e at most, in perchlorates, where our DFT code's match a calculation with all the electrons."}, "notes": ["Sites are numbered by element in the order of the structure's list, and are given only where an element's atoms differ by 0.05 e or more.", "A Bader charge is not an oxidation state: in a salt it's usually smaller, and in an alloy it also counts how the atoms share the space.", "Our own script averages the atoms' charges, and gives any maximum of the density on a bond between two like atoms of a non-metal or metalloid to those atoms.", "Electrons between the atoms, as in an electride, count as an atom's unless the density has a maximum there.", "The values leave out spin–orbit coupling."], "structure": {"cell": {"a": 8.707, "b": 4.235, "c": 12.113, "beta": 94.55}, "sites": [["Y", "2e", 0.1012, 0.25, 0.3213], ["Y", "2e", 0.1414, 0.25, 0.87], ["Y", "2e", 0.7434, 0.25, 0.8972], ["Ir", "2e", 0.0516, 0.25, 0.0948], ["I", "2e", 0.1464, 0.25, 0.6056], ["I", "2e", 0.5711, 0.25, 0.1358], ["I", "2e", 0.64, 0.25, 0.6315]], "relaxed_in": "r²SCAN+rVV10", "starting_structure": "a calculated one from the Materials Project"}, "values": {"mean_charges_e": {"Y": 1.67, "Ir": -2.67, "I": -0.78}, "charges_of_unlike_sites_e": {"Y1": 1.72, "Y2": 1.61, "Y3": 1.67, "I1": -0.77, "I2": -0.83, "I3": -0.73}, "mean_basin_volumes_Å3": {"Y": 17.0, "Ir": 34.8, "I": 45.5}}, "ground_state": {"method": "r²SCAN+rVV10", "program": "our DFT code", "energy_above_hull_meV_per_atom": 0, "magnetic_order": "none"}, "notes_on_the_results": {"notes": ["The remaining notes are on the crystal's structure and ground state.", "An estimate puts this formula's other structure higher. It rests on a stored DFT result in our DFT code's r²SCAN, shifted by a fit to the scale of our DFT code's r²SCAN+rVV10. Only the shift depends on a structure that a learned potential relaxed."]}, "run_times": {"this_property": ["Our DFT code, r²SCAN+rVV10 single point with Bader charges (14 atoms, 192 k-points): 35 s on 16 vCPUs (AMD EPYC)."]}}